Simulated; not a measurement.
{"formula": "Mg8Au2In3", "space_group": "Cmmm", "property": "Mössbauer parameters", "of": {"nucleus": "197Au"}, "method": {"name": "r²SCAN", "program": "dft", "known_error": "In our tests on ten salts, and no alloy, its splittings missed the measured ones by 0.4 mm/s on average, and by as much where they were small."}, "notes": ["The parameters are for atoms at rest. They are calculated with harder PAW data than usual. Velocities are for the γ ray of 77.3 keV.", "Spin–orbit coupling is left out, which can move the gradients at and beside Au and In. In our tests it moved some heavy elements' by next to nothing, and Bi's in Bi₂Se₃ by over half.", "The line was fitted to shifts from −1.47 to +2.45 mm/s, so one outside that range may be further off."], "caution": "Some of these results are doubtful; see the notes after them.", "values": {"sites": {"Au": {"isomer_shift_mm_per_s": null, "quadrupole_splitting_mm_per_s": null}}}, "structure": {"cell": {"a": 9.168, "b": 14.512, "c": 4.498}, "sites": [["Mg", "4i", 0, 0.1302, 0], ["Mg", "4i", 0, 0.3461, 0], ["Mg", "8q", 0.2514, 0.1449, 0.5], ["Au", "4j", 0, 0.2416, 0.5], ["In", "2c", 0.5, 0, 0.5], ["In", "4g", 0.2572, 0, 0]], "relaxed_in": "r²SCAN", "starting_structure": "a calculated one from the Alexandria database"}, "ground_state": {"method": "r²SCAN", "program": "dft", "energy_above_hull_meV_per_atom": 41, "magnetic_order": "none"}, "notes_on_the_results": {"notes": ["At Au the isomer shift comes out as +5.96 mm/s.", "At Au the quadrupole splitting comes out as 0.41 mm/s in size. That isn't given as a value, since a coarser mesh of k-points changes it by 0.15 mm/s.", "The isomer shift is against a source in Pt, from the density at the nucleus by a straight line that is fitted to the measured shifts of 12 sites. It misses those by nearly a fifth of their range, so the shift isn't given as a value."]}, "run_times": {"this_property": ["r²SCAN single point with electric field gradients, 2 runs (13 atoms, 800 eV cutoff): 22 s (288 k-points) and 41 s (600 k-points) on 16 vCPUs (AMD EPYC)."]}}